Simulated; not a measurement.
{"formula": "IrSi", "space_group": "Pnma", "property": "relaxed structure and ground state", "method": {"name": "BLYP", "program": "dft", "in_general": "The crystal is relaxed with density functional theory in a plane-wave PAW code, using BLYP, a GGA functional, with spin. DFT starts from a learned potential's guess (PET-MAD or PET-OMat) where that lies near the starting structure, and from the starting structure too where the guess goes far. A few collinear magnetic orders are tried wherever a moment survives, and the relaxation keeps the starting symmetry unless such an order lowers it. All this is at 0 K, for perfectly ordered crystals, without zero-point energy, spin–orbit coupling, a Hubbard U or long-range dispersion forces."}, "structure": {"cell": {"a": 5.598, "b": 3.541, "c": 6.223}, "sites": [["Ir", "4c", -0.0126, 0.25, 0.2111], ["Si", "4c", 0.1844, 0.25, 0.5758]], "relaxed_in": "BLYP", "starting_structure": "a measured one from the Crystallography Open Database", "before_relaxation": {"space_group": "Pnma", "cell": {"a": 5.558, "b": 3.211, "c": 6.273}, "sites": [["Ir", "4c", 0.005, 0.25, 0.2], ["Si", "4c", 0.19, 0.25, 0.57]]}}, "values": {"volume_Å3_per_atom": 15.42, "density_g_per_cm3": 11.86, "formation_energy_eV_per_atom": -0.554, "band_gap_eV": 0.0, "magnetic_order": "none"}, "measured": ["Measured at an unlisted temperature: a = 5.558 Å, b = 3.211 Å and c = 6.273 Å (Korst et al., Journal of Physical Chemistry 61, 1541, 1957; COD 1527672). The relaxed volume is 10.2% larger. In the measured cell, the relaxed fractional coordinates put every atom within 0.12 Å of its measured place."], "notes_on_the_results": {"notes": ["Relaxed IrSi: space group Pnma, 8 atoms in the primitive cell, 15.42 Å³ per atom, 11.86 g/cm³", "Neighbours: Ir has 6 Si at 2.41 to 2.69 Å and 2 Ir at 2.84 Å. Si has 6 Ir at 2.41 to 2.69 Å and 2 Si at 2.88 Å.", "Formation energy: −0.554 eV per atom, from fcc Ir (space group Fm-3m) and Si (space group Fd-3m).", "Magnetism: no moments. No lower state came from starting with parallel spins.", "Band gap (BLYP): none, so it is a metal. The density of states at the Fermi level, averaged over about 0.1 eV, is 0.55 per eV per atom."]}, "run_times": {"this_calculation": ["BLYP single point, 5 runs (8 atoms): from 5 s (90 k-points, spin-polarised) to 10 s (672 k-points) on 4 vCPUs (AMD EPYC), summing to 35 s.", "BLYP relaxation (8 atoms, 320 k-points, 8 steps): 15 s on 4 vCPUs (AMD EPYC).", "BLYP relaxation (8 atoms, 672 k-points, 6 steps): 8 s on 16 vCPUs (AMD EPYC).", "BLYP single point with band energies (8 atoms, 360 k-points, bands at 307 k-points): 14 s on 4 vCPUs (AMD EPYC).", "Together these used 6.4 vCPU-minutes."]}}